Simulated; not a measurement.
{"formula": "Ba2V4Te3O18", "space_group": "C2/c", "property": "the band gap in the modified Becke–Johnson potential, a semilocal stand-in for a hybrid", "method": {"name": "the mBJ potential, starting from the crystal as relaxed in r²SCAN", "program": "VASP 6.6.1", "run_in": "mBJ", "in_general": "Tran and Blaha's potential (2009) is made for gaps. It is self-consistent on the ground state's structure and magnetic order, without spin–orbit coupling. In our tests against measured gaps, it erred by 0.2 eV without bias for 29 common s–p semiconductors, where r²SCAN was 0.55 too low. mBJ averaged 0.7 too low for wide-gap insulators, 0.4 for empty d shells and 1.3 for copper(I). Open d shells can be far off. VASP gives the potential and its levels, and our own scripts find the band edges.", "caveats": ["The authors of mBJ fitted its two parameters to the measured band gaps of 23 solids, and this crystal may have been among them."]}, "structure": {"cell": {"a": 19.897, "b": 5.672, "c": 14.824, "beta": 99.09}, "sites": [["Ba", "8f", 0.1648, 0.0761, 0.2937], ["V", "8f", 0.0169, 0.1014, 0.101], ["V", "8f", 0.2264, 0.0269, 0.0881], ["Te", "4e", 0, 0.635, 0.25], ["Te", "8f", 0.1102, 0.3965, 0.9681], ["O", "8f", 0.0264, 0.1814, 0.9822], ["O", "8f", 0.0442, 0.1438, 0.6848], ["O", "8f", 0.054, 0.2205, 0.3764], ["O", "8f", 0.0793, 0.278, 0.1483], ["O", "8f", 0.0909, 0.3157, 0.843], ["O", "8f", 0.167, 0.1209, 0.9872], ["O", "8f", 0.1962, 0.1863, 0.6443], ["O", "8f", 0.1942, 0.4258, 0.4359], ["O", "8f", 0.2371, 0.252, 0.1593]], "relaxed_in": "r²SCAN", "starting_structure": "a measured one from the Crystallography Open Database"}, "values": {"band_gap_in_mBJ_in_eV": 3.42, "excess_of_the_least_direct_gap_over_the_band_gap_in_mBJ_in_eV": 0.04}, "notes_on_the_results": {"notes": ["Band gap in mBJ, by VASP, on the structure that r²SCAN gave: 3.42 eV, indirect, from the zone-boundary point k = (0.5, 0.5, 0) to Γ. The least direct gap is 3.46 eV, at the zone-boundary point k = (0.5, 0.5, 0). Here k is in the reciprocal axes of the conventional cell.", "The potential's strength c, which follows from the cell's mean of |∇ρ|/ρ, is 1.42. Becke and Johnson's own potential has c = 1.", "Band gap in r²SCAN itself, by our DFT code in the ground state: 3.20 eV, indirect, from the zone-boundary point k = (0.5, 0.5, 0) to a point near k = (0, 0.14, 0)."]}, "run_times": {"this_calculation": ["VASP, mBJ ground state and band-edge search (54 atoms, 15 k-points): 2.1 h on 16 vCPUs (AMD EPYC)."]}}